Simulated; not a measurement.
{"formula": "In3ZrF7", "space_group": "P1", "property": "refractive index and optical absorption", "method": {"name": "r²SCAN+rVV10 by independent particles, moved to HSE06's gap, without excitons, local fields, phonons or spin–orbit coupling", "program": "dft", "known_error": "In our tests on 54 crystals with direct gaps over 1.2 eV, it missed the refractive index measured below the gap by 3% on average, while Abbe numbers were about a quarter too high, and absorption near the edge was often only half the measured."}, "notes": ["Local fields would lower the index and the absorption most for light polarised perpendicular to its layers. In our tests on four layered semiconductors, that index less the one within the layers was 0.2 to 0.6 too high, so a large birefringence may be half the real one, and a small one many times too small or of the wrong sign.", "The onsets share the error of HSE06's gap. In our tests on 31 oxides and halides of Zn, Cd, Ga, In, Ge, Sn or Sb, HSE06's gap was nearly always narrower than the measured one, by 0.55 eV on average.", "Coordinates of k are in the reciprocal axes of the conventional cell.", "The remaining notes are on the crystal's structure and ground state.", "The gap of a halide in r²SCAN+rVV10 is typically 25 to 35% too narrow, by our tests."], "caution": "The crystal's structure or ground state is in some doubt; see the notes after the results.", "structure": {"cell": {"a": 5.223, "b": 6.39, "c": 6.407, "alpha": 105.53, "beta": 108.59, "gamma": 93.67}, "sites": [["In", "1a", 0, 0, 0], ["In", "1a", 0.2356, 0.77, 0.447], ["In", "1a", 0.7243, 0.1811, 0.4178], ["Zr", "1a", 0.4773, 0.4727, 0.8978], ["F", "1a", 0.1809, 0.3808, 0.5752], ["F", "1a", 0.201, 0.3627, 0.0189], ["F", "1a", 0.3697, 0.7727, -0.0757], ["F", "1a", 0.5876, 0.1721, 0.822], ["F", "1a", 0.7428, 0.5587, 0.7539], ["F", "1a", 0.7596, 0.5726, 0.2164], ["F", "1a", 0.9773, 0.972, 0.6392]], "relaxed_in": "r²SCAN+rVV10", "starting_structure": "a calculated one from the Alexandria database"}, "values": {"refractive_index_at_long_wavelengths": 2.05, "electronic_permittivity": 4.19, "refractive_index_at_589_nm": 2.19, "refractive_index_at_589_nm_by_polarisation": {"at 41° from b": 2.06, "at 51° from b": 2.22, "at 35° from a": 2.29}, "birefringence_at_long_wavelengths": 0.159, "birefringence_at_589_nm": 0.235, "abbe_number": 8.8, "onset_of_direct_absorption_at_1_per_μm_eV": 3.26, "onset_above_band_gap_eV": 0.53, "onset_of_direct_absorption_at_10_per_μm_eV": 3.39, "direct_absorption_at_589_nm_per_μm": 0, "efficiency_of_an_ideal_solar_cell_0.5_μm_thick_by_direct_absorption_percent": 2.0}, "ground_state": {"method": "r²SCAN+rVV10", "program": "dft", "energy_above_hull_meV_per_atom": 60, "magnetic_order": "none"}, "notes_on_the_results": {"notes": ["Every transition is moved up by 0.47 eV, which makes the least direct gap 3.26 eV, as in HSE06. The band gap in HSE06 is 2.74 eV, and without phonons nothing is absorbed between the two.", "The transition across r²SCAN+rVV10's least direct gap, at a point near k = (−0.25, 0.28, 0.29), is allowed: its Kane energy 2|p|²/m is 1.79 eV, as a mean over polarisations.", "Some polarisation reaches 1 per μm at 3.26 eV, and at 3.37 eV all of them do, a spread of 0.11 eV. The first polarisation lies at 16° from a and the last at 46° from b, 85° apart.", "Up to 10 eV, the mean ε₂, smoothed, has peaks of 6.5 at 4.4 eV and 3.9 at 8.8 eV.", "Sunlight (AM1.5G) offers 3.6 mA/cm² above the band gap of 2.74 eV, of which a film 500 nm thick on a mirror, with no reflection at its front, absorbs 0.9 by direct transitions. With only the radiative loss of a perfect absorber with that gap, a film's efficiency would be 2.0%. With so indirect a gap a real film also absorbs with a phonon's help, as silicon does, and could be far more efficient.", "The remaining notes are on the crystal's structure and ground state.", "The crystal's relaxation moved far from the starting structure."]}, "run_times": {"this_property": ["HSE06 single point with band energies (11 atoms, 60 k-points, bands at 7 k-points): 40 s on 16 vCPUs (AMD EPYC).", "r²SCAN+rVV10 single point with independent-particle optics (11 atoms, 96 k-points, 44 empty bands): 15 min on 4 vCPUs (AMD EPYC).", "r²SCAN+rVV10 single point with independent-particle optics (11 atoms, 96 k-points, 1 k-point for the optics, 25 empty bands): 17 s on 16 vCPUs (AMD EPYC).", "Together these used 77 vCPU-minutes."]}}